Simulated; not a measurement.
{"formula": "Nb2VW", "space_group": "P4/mmm", "property": "magnetic ground state among collinear orders", "method": {"name": "r²SCAN", "program": "dft", "known_error": "On metals of V to Ni other than oxides and halides in our tests, it told rightly whether a magnet has a net moment or is an antiferromagnet in 82 of 96, made strong magnets' net moments 14% too large on average, and gave moments to 13 of 22 that have no magnetic order. Its competing phases and elements may have used any of our builds. Put on one zero, their energies agreed within 0.13 meV per atom in nine of ten, but about one magnetic run in fifty ended in another state."}, "notes": ["The moments are spins alone, and a site's is that within a sphere whose radius is about 0.4 of its atom's shortest bond.", "The values with spin–orbit coupling rest on a further run, with no atom moved and the spins started along c. All the others leave it out.", "Plain r²SCAN's moments in the antiferromagnetic metals that we tested were about right where the measured ones are large, but 1 to 2 μB too high where those are about 2 μB or less. Plain r²SCAN also gives moments, small or large, to many metals that have no magnetic order."], "caution": "Some of these results are doubtful; see the notes after them.", "structure": {"cell": {"a": 4.542, "c": 3.21}, "sites": [["Nb", "2e", 0, 0.5, 0.5], ["V", "1a", 0, 0, 0], ["W", "1c", 0.5, 0.5, 0]], "relaxed_in": "r²SCAN", "starting_structure": "a calculated one from the Alexandria database"}, "values": {"magnetic_order": "antiferromagnetic", "kind_of_order_is_decided_in_this_method": true, "net_moment_μB_per_formula_unit": 0.0, "site_moments_μB": {"Nb": [0.18, -0.18, 0.0], "V": [1.41, -1.41]}, "with_spin_orbit": {"sizes_of_spin_moments_μB": {"Nb": {"from": 0.0, "to": 0.19}, "V": 1.41}}, "without_it_on_the_same_k_points": {"sizes_of_spin_moments_μB": {"Nb": {"from": 0.0, "to": 0.2}, "V": 1.4}}, "list_of_orders": [{"order": "the ground state's order (spins opposed in half of the V–V pairs at 3.20 Å and half at 4.54 Å)", "energy_meV_per_magnetic_atom": -41}, {"order": "spins opposed in all of the V–V pairs at 3.20 Å and none at 4.54 Å", "energy_meV_per_magnetic_atom": -22}, {"order": "spins opposed in none of the V–V pairs at 3.20 Å and half at 4.54 Å", "energy_meV_per_magnetic_atom": -18.4}, {"order": "spins opposed in none of the V–V pairs at 3.20 Å and all at 4.54 Å", "energy_meV_per_magnetic_atom": -11.6}, {"order": "parallel spins", "energy_meV_per_magnetic_atom": 0}]}, "ground_state": {"method": "r²SCAN", "program": "dft", "energy_above_hull_meV_per_atom": 58}, "notes_on_the_results": {"notes": ["By their coarse meshes of k-points, the list's energies can be several meV off.", "Spins are opposed in half of the V–V pairs at 3.21 Å and in half at 4.54 Å.", "This is the lowest state found from ten collinear starts. The list's distances and energies, per V, are from rougher runs with fewer k-points, on the structure relaxed from parallel spins. With the two compared states relaxed and with the full k-points, this state lies 37 meV per V below parallel spins. The list leaves out further states, from −10.5 up."]}}